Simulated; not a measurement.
{"formula": "Ba2FeO4", "space_group": "P2_1/c", "property": "orbital make-up of the electronic states", "method": {"name": "r²SCAN+U (U = 2.5 eV on Fe), with Löwdin's projections of the states", "program": "our DFT code", "known_error": "In our tests on eleven compounds of Cr to Ni, VASP's U, which acts on other orbitals than our DFT code's, gave the d states 1 to 9 points more of the valence edge, in one made the lowest empty state another band's, and moved the d states' centre up by up to 0.4 eV and the anion's p down by up to 0.6 in the five where those were compared, while another choice of orbitals often changes a share by 10 to 60% of itself."}, "notes": ["Our DFT code projects the states on free atoms' orbitals, made orthogonal by Löwdin's method, and our own script averages over energy, so counts and shares are approximate.", "A shell's centre is the mean energy of the middle 80% of its filled states, over all its element's atoms, and its marks are the means around their 10% and 90% points. Its count includes its share of the bonds, so a formally empty shell has one too.", "What a shell has below the lowest energy that is counted, as in the 2s bands of N, O and F, is left out, so its count can be short.", "Energies are from the valence-band top, and states are counted down to −12 eV, or −17 for Ba 5p. A shell may have gaps between its marks, so its centre is a mean and needn't be a level. Weight in a distant band can pull a mark far out, and the centre too.", "The U lowers the filled states of the shell that it acts on and raises the empty ones, so these figures depend on its size.", "The shares of the highest filled and the lowest empty state are means over any states that are degenerate with them. Those within 0.3 eV can differ, since a flatter band nearby can outweigh that state.", "The rest of the states lies in shells that aren't named, such as most elements' outer s, or in no orbital, as between the atoms. Most metals' empty p shells aren't projected on, so their neighbours' counts and shares take in part of that weight.", "The empty d shell of Ba is projected on for the shares, and not for the counts.", "The d shell of Ba is wide enough to take in part of the neighbours' states, so its weight in the filled states can be too high.", "These states are calculated without spin–orbit coupling, which would split Ba 5p.", "The remaining notes are on the crystal's structure and ground state.", "A real form can lie above another if it is made at high pressure or temperature. DFT can also misrank two forms, as r²SCAN puts rutile above anatase, and hcp Co above bcc.", "In our tests on oxides, the gap in r²SCAN with a U missed measured ones by 0.5 eV on average, and was about as often too wide as too narrow.", "r²SCAN+U can choose the wrong magnetic order, or give one to a crystal that really has none."], "caution": "The crystal's structure or ground state is in some doubt; see the notes after the results.", "structure": {"cell": {"a": 6.137, "b": 7.672, "c": 11.482, "beta": 118.31}, "sites": [["Ba", "4e", 0.0251, 0.0065, 0.3032], ["Ba", "4e", 0.3212, 0.6536, 0.5783], ["Fe", "4e", 0.3414, 0.2218, 0.5836], ["O", "4e", 0.1293, 0.187, 0.1323], ["O", "4e", 0.243, 0.1638, 0.929], ["O", "4e", 0.3113, 0.5056, 0.1017], ["O", "4e", 0.3326, 0.7433, 0.3385]], "relaxed_in": "r²SCAN+U (U = 2.5 eV on Fe)", "starting_structure": "a measured one from the Crystallography Open Database"}, "values": {"filled_shells": {"Ba 5p": {"electrons_per_atom": 5.9, "centre_eV": -11.02, "lower_mark_eV": -11.4, "upper_mark_eV": -10.1}, "Fe 3d": {"electrons_per_atom": 5.8, "centre_eV": -4.73, "lower_mark_eV": -6.1, "upper_mark_eV": -1.1}, "O 2p": {"electrons_per_atom": 5.2, "centre_eV": -2.08, "lower_mark_eV": -4.2, "upper_mark_eV": -0.6}}, "shares_within_0.3_eV_of_the_valence_band_top_percent": {"O 2p": 74, "Fe 3d": 19, "Ba 5d": 3, "the rest": 4}, "shares_within_0.3_eV_of_the_conduction_band_bottom_percent": {"O 2p": 59, "Fe 3d": 32, "Ba 5d": 4, "the rest": 5}, "shares_of_the_highest_filled_state_percent": {"O 2p": 77, "Fe 3d": 18, "Ba 5d": 2, "the rest": 3}, "shares_of_the_lowest_empty_state_percent": {"O 2p": 57, "Fe 3d": 31, "Ba 5d": 8, "the rest": 5}}, "ground_state": {"method": "r²SCAN+U", "program": "our DFT code", "energy_above_hull_meV_per_atom": 34, "magnetic_order": "antiferromagnetic"}, "notes_on_the_results": {"notes": ["The highest energy at which Ba 5p holds most of the states is −10.56 eV, and the next band begins 4.35 eV above that.", "The remaining notes are on the crystal's structure and ground state.", "The crystal lies 34 meV per atom above another structure of this formula, one from our own calculations in space group Cmce.", "The electrons with a U may settle in several states, and this is the lowest that a search found in this cell."]}, "run_times": {"this_property": ["Our DFT code, r²SCAN+U single point with density of states, 2 runs (56 atoms, 36 k-points, 240-point k-mesh for the density of states, spin-polarised): 6.2 to 7.4 min each on 16 vCPUs (AMD EPYC).", "Of these, the runs added for the analysis of the shells (methods run: r²SCAN+U) used 1.7 vCPU-hours.", "Of these, the runs added for the analysis of the band edges (methods run: r²SCAN+U) used 2.0 vCPU-hours.", "A calculation may also rest on runs that weren't added for it."]}}